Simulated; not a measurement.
{"formula": "Mo3P", "space_group": "I-42m", "property": "electron–phonon coupling and superconductivity", "method": {"name": "Harmonic phonons and their coupling to the electrons by linear response in r²SCAN, without spin–orbit coupling, and then the isotropic Eliashberg equations, with an assumed μ* of 0.13, the conventional value (arXiv:cond-mat/9604124), which we take at the phonons' root mean square energy", "program": "dft", "known_error": "In our tests on 39 superconductors it gave 0.3 to 5.5 times the measured transition temperature, and typically 1.3 times, on 20 its λ was typically 1.5 times the value inferred from experiment, and a few metals that hardly superconduct, or don't, got transitions of up to 12 K."}, "notes": ["The mesh of phonons stands for a supercell 14 Å wide. The electrons' smearing of 0.4 eV, with which the phonons were calculated, can hide a weak charge-density wave. For the sums over the Fermi surface, the phonons and their coupling were interpolated onto a much denser mesh.", "Our own script gets the gap at 0 K, which is Δ and not 2Δ, from the isotropic transition by Mitrović's fit, the coherence length from that gap, and the penetration depth from λ and the plasma energy, as means over directions for a crystal without defects."], "caution": "Some of these results are doubtful; see the notes after them.", "values": {"electron_phonon_coupling_lambda": 0.94, "lambda_by_the_element_that_moves": {"Mo": 0.82, "P": 0.12}, "three_lowest_branches_share_of_lambda_percent": 15, "most_strongly_coupled_share_of_the_zone_that_gives_half_of_lambda_percent": 46, "superconducting_temperature_K": 11, "superconducting_temperature_at_other_mu_star_K": {"0.10": 14, "0.16": 9.0}, "superconducting_temperature_anisotropic_K": 12, "superconducting_temperature_by_mcmillans_formula_K": 12, "superconducting_temperature_by_allen_and_dynes_formula_K": 12, "superconducting_gap_meV": 1.9, "gap_spread_percent": 19, "london_penetration_depth_nm": 100, "coherence_length_nm": 14, "sommerfeld_coefficient_with_phonon_enhancement_mJ_per_K2_per_mol_of_formula_units": 14, "states_of_both_spins_at_fermi_level_per_eV_per_atom": 0.75, "plasma_energy_eV": 2.7, "root_mean_square_fermi_speed_1e6_m_per_s": 0.23, "coupling_weighted_logarithmic_mean_phonon_energy_meV": 19, "coupling_weighted_root_mean_square_phonon_energy_meV": 22, "lambda_times_mean_square_phonon_energy_meV2": 470, "phonon_energy_below_which_half_of_lambda_lies_meV": 19, "highest_phonon_energy_meV": 53}, "measured": ["The measured superconducting critical temperature is 5.5 K, by resistivity, magnetisation and heat capacity, on a polycrystal (Shang et al., arXiv:1905.04726, 2019).", "The measured Sommerfeld coefficient is 10.3 mJ/K² per mole of formula units, by heat capacity, on a polycrystal (Shang et al., arXiv:1905.04726, 2019).", "A measured coefficient includes the enhancement of the electrons' mass by phonons and by spin fluctuations.", "Measured: Sommerfeld coefficient 2.58 mJ/(K² mol of atoms) (by heat capacity, on a polycrystal).", "Measured: superconducting temperature 5.31 K."], "structure": {"cell": {"a": 9.799, "c": 4.817}, "sites": [["Mo", "8f", 0.355, 0, 0], ["Mo", "8i", 0.0923, 0.0923, 0.2334], ["Mo", "8i", 0.2012, 0.2012, 0.7334], ["P", "8g", 0.2915, 0, 0.5]], "relaxed_in": "r²SCAN", "starting_structure": "a measured one from the Crystallography Open Database"}, "ground_state": {"method": "r²SCAN", "program": "dft", "energy_above_hull_meV_per_atom": 0, "magnetic_order": "none"}, "notes_on_the_results": {"notes": ["The density of states is averaged over much less than 0.1 eV, and a mean over that range differs from it.", "The anisotropic transition temperature is from equations that let the gap vary over the Fermi surface, and follow the density of states away from the Fermi level. At a quarter of that temperature, the middle 90% of the states at the Fermi level have gaps of 1.73 to 2.10 meV, a spread of 19% of their mean.", "With an eighth of the points on the mesh for the Fermi surface, λ comes out within 1%, and the transition within 0.1 K. The full mesh's density of states is within 3% of the converged one. The phonons' own mesh wasn't refined. The phonons were calculated directly at none of the wavevectors that would double the primitive cell, so an instability there could be missed."]}, "run_times": {"this_property": ["r²SCAN single point, 2 runs (16 atoms): 8 s (45 k-points) and 26 s (360 k-points) on 4 vCPUs (AMD EPYC).", "r²SCAN relaxation (16 atoms, 160 k-points, 2 steps): 8 s on 16 vCPUs (AMD EPYC).", "r²SCAN DFPT electron–phonon coupling with its ground state, Boltzmann resistivity and Eliashberg equations (16 atoms, 6×6×6 k-mesh, 3×3×3 q-mesh, 18×18×18 fine k- and q-mesh): 55 min on 60 vCPUs (Intel Xeon).", "Together these used 55 vCPU-hours."]}}